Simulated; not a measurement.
{"formula": "CeAm2N3", "space_group": "Immm", "property": "band gap", "method": {"name": "HSE06, without phonons or spin–orbit coupling", "program": "dft", "known_error": "In our tests HSE06 left no gap in two magnets that are measured to have one of about 1 eV or more."}, "notes": ["The calculation keeps the crystal's symmetry, so it could miss a gap that needs orbitals or charges to order, or atoms to pair.", "The remaining notes are on the crystal's structure and ground state.", "Nearly all the compounds of Am from which the hull is built are copies of like elements' compounds, so a missing competing phase is likelier than usual.", "r²SCAN leaves the 4f electron of trivalent Ce at the Fermi level, which can make an insulator a metal. A partly filled 4f shell has several states in r²SCAN, and a calculation can end in one that is up to 0.1 eV per atom above the lowest.", "A partly filled 5f shell has several states in r²SCAN, and a calculation can end in one that is up to 0.1 eV per atom above the lowest, with another gap and another ranking of the magnetic orders. In our tests, r²SCAN's volumes for metals with moments on americium ran from 4 to 15% too large. In our tests against measurement, r²SCAN bound trivalent americium too weakly, by about 0.8 eV for each Am atom, and tetravalent by 0.4. So it can make americium divalent where it really isn't.", "The ground state's moments on americium are the spins alone, without the orbital moments that spin–orbit coupling brings. In trivalent americium, the usual kind, the orbital moment cancels the spin, so americium may really have no moment.", "DFT can miss strong correlation in the 5f bands of americium, so the real states at the Fermi level may be quite different.", "r²SCAN can give a metal moments that are too large, or that the real one lacks, and can choose the wrong order."], "caution": "The crystal's structure or ground state is in some doubt; see the notes after the results.", "values": {"band_gap_eV": 0.0}, "structure": {"cell": {"a": 3.568, "b": 5.035, "c": 10.658}, "sites": [["Ce", "2a", 0, 0, 0], ["Am", "4i", 0, 0, 0.3321], ["N", "2d", 0.5, 0, 0.5], ["N", "4j", 0.5, 0, 0.1624]], "relaxed_in": "r²SCAN", "starting_structure": "a guess, made by putting other elements into another crystal's structure, with its cell estimated from like compounds, by learned potentials and a fit to DFT's volumes"}, "ground_state": {"method": "r²SCAN", "program": "dft", "energy_above_hull_meV_per_atom": 8, "band_gap_eV": 0.0, "band_gap_with_spin_orbit_eV": 0.0, "magnetic_order": "ferromagnetic"}, "notes_on_the_results": {"notes": ["It isn't counted as a half-metal in HSE06: the minority spin has a gap of 1.45 eV, but the Fermi level lies at or beyond its upper edge.", "The remaining notes are on the crystal's structure and ground state.", "Spin–orbit coupling takes the ground state's density of states at the Fermi level from 0.89 to 1.21 per eV per atom. So large a change may come from a sharp peak, and is then unreliable."]}, "run_times": {"this_property": ["HSE06 single point with band energies, 2 runs (6 atoms, 144 k-points, bands at 10 k-points, spin-polarised): 6.0 to 18 min each on 16 vCPUs (Intel Xeon).", "PBEsol+U single point, 3 runs (6 atoms, 32 k-points, spin-polarised): 9 to 87 s each on 4 vCPUs (Intel Xeon), summing to 1.9 min.", "PBEsol+U search for the lowest filling of the orbitals (6 atoms, 32 k-points, spin-polarised, light settings): 3.0 min on 4 vCPUs (Intel Xeon).", "Together these used 6.7 vCPU-hours."]}}